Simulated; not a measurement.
{"formula": "ScPd6In", "space_group": "P4/mmm", "property": "electric field gradients and quadrupole couplings", "method": {"name": "r²SCAN", "program": "our DFT code", "known_error": "In our tests on 74 crystals, 83 quadrupole couplings of various elements lay typically 10% from the measured ones, and within 25% four times in five, though small ones can be far off."}, "notes": ["The gradients are for atoms at rest. Vzz is the tensor's principal value of largest size. A coupling is the size of eQVzz/h, for the isotope's tabulated quadrupole moment Q (Stone, IAEA, INDC(NDS)-0833, 2021). A site's number counts its element's sites in the structure's order.", "Spin–orbit coupling is left out, which can move the gradients at and beside In. In our tests it moved some heavy elements' by next to nothing, and Bi's in Bi₂Se₃ by over half."], "caution": "Some of these results are doubtful; see the notes after them.", "structure": {"cell": {"a": 3.975, "c": 8.021}, "sites": [["Sc", "1a", 0, 0, 0], ["Pd", "1c", 0.5, 0.5, 0], ["Pd", "1d", 0.5, 0.5, 0.5], ["Pd", "4i", 0, 0.5, 0.2474], ["In", "1b", 0, 0, 0.5]], "relaxed_in": "r²SCAN", "starting_structure": "a calculated one from the Alexandria database"}, "values": {"sites": {"Sc": {"Vzz_1e21_V_per_m2": -0.11, "asymmetry": 0.0, "isotope": "45Sc", "quadrupole_coupling_size_MHz": 0.596, "highest_NQR_line_MHz": 0.128}, "Pd1": {"Vzz_1e21_V_per_m2": -9.74, "asymmetry": 0.0, "isotope": "105Pd", "quadrupole_coupling_size_MHz": 155, "highest_NQR_line_MHz": 46.6}, "Pd2": {"Vzz_1e21_V_per_m2": -4.61, "asymmetry": 0.0, "isotope": "105Pd", "quadrupole_coupling_size_MHz": 73.6, "highest_NQR_line_MHz": 22.1}, "Pd3": {"Vzz_1e21_V_per_m2": -5.75, "asymmetry": 0.07, "isotope": "105Pd", "quadrupole_coupling_size_MHz": 91.7, "highest_NQR_line_MHz": 27.5}, "In": {"Vzz_1e21_V_per_m2": -0.01}}}, "ground_state": {"method": "r²SCAN", "program": "our DFT code", "energy_above_hull_meV_per_atom": 7, "magnetic_order": "none"}, "notes_on_the_results": {"notes": ["At In, a coarser mesh of k-points changes the gradient by 258%.", "By Löwdin's projections, In's p orbital along the axis of Vzz holds 0.70 electrons, and the two across it 0.65 each on average. These counts move charge from anions to cations, so they compare only between sites with like neighbours, and to about 0.03 electron. In our tests an imbalance of under 0.2 electron followed the gradient poorly.", "The gradient at Pd1, Pd2 and Pd3 is what is left of large parts that cancel. In our repeats of gradients over 0.3 × 10²¹ V/m² that passed our other checks, our DFT code's and VASP's sizes differed by over a quarter at 3 of 36 sites of Pd and 12 of 55 of Pt.", "At Sc, Pd1, Pd2 and Pd3, a coarser mesh of k-points may change the gradient by up to a quarter, or by 0.04 × 10²¹ V/m² where it is small.", "At In the asymmetry comes out as 0.00, with Vzz along c, and 115In's coupling and highest NQR line as 0.159 and 0.027 MHz. Only Vzz is given as a value, and it shows only that the gradient is near zero, since in a metal so small a one may be mostly the k-mesh's noise."]}, "run_times": {"this_property": ["Our DFT code, r²SCAN single point with electric field gradients (8 atoms, 3,150 k-points): 19 s on 16 vCPUs (AMD EPYC).", "Our DFT code, r²SCAN single point with electric field gradients (8 atoms, 1,440 k-points): 29 s on 4 vCPUs (AMD EPYC).", "Our DFT code, r²SCAN single point (8 atoms, 648 k-points): 23 s on 4 vCPUs (AMD EPYC).", "Together these used 8.5 vCPU-minutes."]}}